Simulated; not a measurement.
{"formula": "Ba3SrTe2O9", "space_group": "P-3m1", "property": "Bader charges", "method": {"name": "r²SCAN, with Bader's analysis of the density", "program": "our DFT code", "known_error": "In our tests on over 100 crystals, our DFT code's and VASP's mean charges of an element differed by 0.01 e in the median, and by about 0.3 e at most, in perchlorates, where our DFT code's match a calculation with all the electrons."}, "notes": ["Sites are numbered by element in the order of the structure's list, and are given only where an element's atoms differ by 0.05 e or more.", "A Bader charge is not an oxidation state: in a salt it's usually smaller, and in an alloy it also counts how the atoms share the space.", "Our own script averages the atoms' charges, and gives any maximum of the density on a bond between two like atoms of a non-metal or metalloid to those atoms.", "Electrons between the atoms, as in an electride, count as an atom's unless the density has a maximum there.", "The values leave out spin–orbit coupling."], "caution": "The crystal's structure or ground state is in some doubt; see the notes after the results.", "structure": {"cell": {"a": 6.115, "c": 7.451}, "sites": [["Ba", "1a", 0, 0, 0], ["Ba", "2d", "1/3", "2/3", 0.3204], ["Sr", "1b", 0, 0, 0.5], ["Te", "2d", "1/3", "2/3", 0.8324], ["O", "3e", 0.5, 0, 0], ["O", "6i", 0.1823, 0.8177, 0.6862]], "relaxed_in": "r²SCAN", "starting_structure": "a calculated one from the Alexandria database"}, "values": {"mean_charges_e": {"Ba": 1.62, "Sr": 1.59, "Te": 2.77, "O": -1.33}, "charges_of_unlike_sites_e": {"O1": -1.27, "O2": -1.36}, "mean_basin_volumes_Å3": {"Ba": 24.3, "Sr": 14.9, "Te": 10.9, "O": 14.6}}, "ground_state": {"method": "r²SCAN", "program": "our DFT code", "energy_above_hull_meV_per_atom": 100, "magnetic_order": "none"}, "notes_on_the_results": {"notes": ["The remaining notes are on the crystal's structure and ground state.", "The ground state's bands, in r²SCAN, touch or overlap only slightly, and that functional can close a real gap."]}, "run_times": {"this_property": ["Our DFT code, r²SCAN single point with Bader charges (15 atoms, 448 k-points): 9 s on 16 vCPUs (AMD EPYC)."]}}